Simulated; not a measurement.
{"formula": "KCd2Cl5", "space_group": "Cmcm", "property": "electric field gradients and quadrupole couplings", "method": {"name": "r²SCAN+rVV10", "program": "dft", "known_error": "In our tests on 74 crystals, 83 quadrupole couplings of various elements lay typically 10% from the measured ones, and within 25% four times in five, though small ones can be far off."}, "notes": ["The gradients are for atoms at rest. Vzz is the tensor's principal value of largest size. A coupling is the size of eQVzz/h, for the isotope's tabulated quadrupole moment Q (Stone, IAEA, INDC(NDS)-0833, 2021). A site's number counts its element's sites in the structure's order.", "The remaining notes are on the crystal's structure and ground state.", "The gap of a halide in r²SCAN+rVV10 is typically 25 to 35% too narrow, by our tests."], "caution": "Some of these results are doubtful; see the notes after them.", "values": {"sites": {"K": {"Vzz_1e21_V_per_m2": -1.1, "asymmetry": 0.08, "isotope": "39K", "quadrupole_coupling_size_MHz": 1.6, "highest_NQR_line_MHz": 0.801}, "Cd": {"Vzz_1e21_V_per_m2": 6.24, "asymmetry": 0.25}, "Cl1": {"Vzz_1e21_V_per_m2": 12.4, "asymmetry": 0.3, "Vzz_axis": "along c", "isotope": "35Cl", "quadrupole_coupling_size_MHz": 24.6, "highest_NQR_line_MHz": 12.5}, "Cl2": {"Vzz_1e21_V_per_m2": -10.3, "asymmetry": 0.32, "Vzz_axis": "at 82° to its shortest bond (to Cd)", "isotope": "35Cl", "quadrupole_coupling_size_MHz": 20.3, "highest_NQR_line_MHz": 10.3}, "Cl3": {"Vzz_1e21_V_per_m2": 6.3, "asymmetry": 0.93, "Vzz_axis": "at 32° to its shortest bond (to Cd)", "isotope": "35Cl", "quadrupole_coupling_size_MHz": 12.4, "highest_NQR_line_MHz": 7.07}}}, "structure": {"cell": {"a": 5.37, "b": 11.877, "c": 12.895}, "sites": [["K", "4c", 0, 0.0113, 0.25], ["Cd", "8f", 0, 0.3517, 0.0588], ["Cl", "4c", 0, 0.2772, 0.25], ["Cl", "8f", 0, 0.1571, 0.5384], ["Cl", "8f", 0, 0.445, 0.624]], "relaxed_in": "r²SCAN+rVV10", "starting_structure": "a calculated one from the Alexandria database"}, "ground_state": {"method": "r²SCAN+rVV10", "program": "dft", "energy_above_hull_meV_per_atom": 36, "magnetic_order": "none"}, "notes_on_the_results": {"notes": ["By Löwdin's projections, Cl1's p orbital along the axis of Vzz holds 1.81 electrons, and the two across it 1.95 each on average; Cl2's p orbital along the axis of Vzz holds 1.98 electrons, and the two across it 1.86 each on average; Cl3's p orbital along the axis of Vzz holds 1.85 electrons, and the two across it 1.92 each on average. These counts move charge from anions to cations, so they compare only between sites with like neighbours, and to about 0.03 electron. In our tests an imbalance of under 0.2 electron followed the gradient poorly.", "Where the asymmetry is near 1, Vzz's sign and axis say little."]}, "run_times": {"this_property": ["r²SCAN+rVV10 single point with electric field gradients (16 atoms, 147 k-points): 13 s on 16 vCPUs (Intel Xeon).", "r²SCAN+rVV10 single point (16 atoms, 147 k-points): 7 s on 16 vCPUs (AMD EPYC).", "Together these used 5.3 vCPU-minutes."]}}